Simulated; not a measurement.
{"formula": "LaYbS3", "space_group": "Cmcm", "property": "electric field gradients and quadrupole couplings", "method": {"name": "r²SCAN", "program": "dft", "known_error": "In our tests on 74 crystals, none a known magnet or with a U, 83 quadrupole couplings lay typically 10% from the measured ones, but small ones can be far off, and in four salts with nearly degenerate d orbitals Fe's Mössbauer splittings were mostly 1.6 to 3 times too large."}, "notes": ["The gradients are for atoms at rest. Vzz is the tensor's principal value of largest size. A coupling is the size of eQVzz/h, for the isotope's tabulated quadrupole moment Q (Stone, IAEA, INDC(NDS)-0833, 2021). A site's number counts its element's sites in the structure's order.", "Spin–orbit coupling is left out, which can move the gradients at and beside Yb. In our tests it moved some heavy elements' by next to nothing, and Bi's in Bi₂Se₃ by over half.", "The remaining notes are on the crystal's structure and ground state.", "r²SCAN binds trivalent Yb too weakly, by about 0.6 eV for each Yb atom beyond its usual error, and divalent YbCl₂ by 0.4, in our tests against measurement. It also puts Yb's filled 4f levels too high, which narrows the gap of a compound of divalent Yb or closes it.", "r²SCAN can give a metal moments that are too large, or that the real one lacks, and can choose the wrong order."], "caution": "Some of these results are doubtful; see the notes after them.", "values": {"sites": {"La": {"Vzz_1e21_V_per_m2": -6.99, "asymmetry": 0.47, "Vzz_axis": "along a", "isotope": "139La", "quadrupole_coupling_size_MHz": 34.8, "highest_NQR_line_MHz": 7.29}, "Yb": {"Vzz_1e21_V_per_m2": null}, "S1": {"Vzz_1e21_V_per_m2": 2.09, "asymmetry": 0.96, "isotope": "33S", "quadrupole_coupling_size_MHz": 3.51, "highest_NQR_line_MHz": 2.01}, "S2": {"Vzz_1e21_V_per_m2": 0.56, "asymmetry": 0.03, "isotope": "33S", "quadrupole_coupling_size_MHz": 0.94, "highest_NQR_line_MHz": 0.47}}}, "structure": {"cell": {"a": 3.954, "b": 12.639, "c": 9.584}, "sites": [["La", "4c", 0, 0.2535, 0.25], ["Yb", "4a", 0, 0, 0], ["S", "4c", 0, 0.9164, 0.25], ["S", "8f", 0, 0.3586, 0.5636]], "relaxed_in": "r²SCAN", "starting_structure": "a measured one from the Crystallography Open Database"}, "ground_state": {"method": "r²SCAN", "program": "dft", "energy_above_hull_meV_per_atom": 52, "magnetic_order": "antiferromagnetic"}, "notes_on_the_results": {"notes": ["In 10²¹ V/m², Vzz comes out as +4.17 (asymmetry 0.04) at Yb. That isn't given as a value, since the f shell may be partly filled, and this calculation can't be relied on for which of its orbitals are filled.", "At S1 and S2, a coarser mesh of k-points may change the gradient by up to a quarter, or by 0.04 × 10²¹ V/m² where it is small.", "The gradients are those of the magnetic state, whose order, uneven filling of the orbitals or slight distortion can give a site a gradient or an asymmetry that the structure's symmetry forbids. Where it makes a site's atoms differ, the largest is given. Vzz runs from −2.04 to +2.09 at S1. An NQR line leaves out the hyperfine field of that order, which would split it.", "Where the asymmetry is near 1, Vzz's sign and axis say little.", "The remaining notes are on the crystal's structure and ground state.", "With an open 4f shell on Yb, the crystal may really have a gap: in our tests r²SCAN left none in NaYbS₂, to which HSE06 gave 2.2 eV.", "Spin–orbit coupling takes the ground state's density of states at the Fermi level from 0.16 to 0.23 per eV per atom."]}, "run_times": {"this_property": ["r²SCAN single point with electric field gradients, with its SCF unconverged (20 atoms, 432 k-points, spin-polarised): 17 min on 16 vCPUs (AMD EPYC).", "r²SCAN single point with electric field gradients (20 atoms, 432 k-points, spin-polarised): 10 min on 32 vCPUs (AMD EPYC).", "r²SCAN single point with electric field gradients (20 atoms, 240 k-points, spin-polarised): 4.4 min on 16 vCPUs (AMD EPYC).", "Together these used 11 vCPU-hours."]}}